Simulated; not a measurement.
{"material": "monolayer HfS₂ on Mo(100)", "family": "contacts to monolayer semiconductors", "design": {"channel": "HfS2", "contact": "Mo", "face": "(100)"}, "system": "monolayer HfS₂ on Mo(100)", "channel": "HfS₂", "contact": "Mo", "contact_structure": "bcc", "contact_face": "(100)", "method": "One unstrained sheet on a slab of the contact, relaxed in r²SCAN+rVV10 by our DFT code, with 0.1 eV of Gaussian smearing, from a structure that the learned potential PET-MAD had chosen and relaxed. The free sheet's HSE06 band edges, with spin–orbit shifts from r²SCAN in VASP, are placed by the electrostatic potential at the sheet's innermost atoms. The values are the cells' weighted mean.", "check_against_measurements": {"summary": "Against published spectra of 18 monolayers on clean conductors (such as those of Bruix et al.), hole barriers were 0.20 eV off (root mean square, and 0.64 at worst), and the change from one channel to another 0.13 eV off, while three monolayer transistors' electron barriers (Xing et al. and Liu et al.) were 0.16 to 0.63 eV under the calculated ones. The change from one contact to another is much less sure: in those spectra it was 0.23 eV off, no better than predicting no change (0.20), and in devices, mostly of thicker flakes that were calculated as one sheet, it was 0.34 eV off against 0.42, a gain that rests on one laboratory's series, with only 5 of 14 large calculated changes measured at half their size or more. One more measured contact gave no result, as its relaxation didn't settle. A later comparison, with one spectrum each of MoSSe, WSSe, PtTe₂, phosphorene, arsenene and PbI₂ (such as that of Sakano et al.), was worse: their hole barriers were 0.38 eV off (0.73 for phosphorene), and a change of channel 0.41 eV, against 0.73 for predicting none. Beyond those, only the dichalcogenides of Mo and W, PtSe₂, InSe and GaSe were compared. The other properties, the metallic compounds and most of the other contacts weren't.", "properties": {"electron barrier": {"bar": "missed, with an error of 0.23 eV in a change of contact in spectra, against 0.20 for predicting no change, though it met the bar in devices and, over all the spectra, for a change of channel", "least_change_taken_as_resolved": "0.45 eV"}, "hole barrier": {"bar": "missed, with an error of 0.23 eV in a change of contact in spectra, against 0.20 for predicting no change, though it met the bar in devices and, over all the spectra, for a change of channel", "least_change_taken_as_resolved": "0.45 eV"}}, "failed": {"a barrier's change between two contacts, against spectra": "an error in a change of 0.23 eV, against a bar of 0.40 and 0.20 for predicting no change, though it beat that against devices"}}, "limits": "This is an ideal, clean and static contact to an undoped sheet, unlike a metal that is evaporated straight onto one. The free sheet's edges are moved rigidly, which leaves out the contact's screening of the gap and the mixing of their states. Barriers read from transistors can be far lower. Only pure Fe, Co and Ni have spin, and no charge density wave is looked for. The sheet can shift one thin slab's work function by up to about 0.3 eV.", "caution": "Some of these results are doubtful; see the notes after them.", "definitions": "The electron barrier is the sheet's conduction edge less the Fermi level, and the hole barrier the Fermi level less its valence edge. The spacing is between the two facing planes of atoms. The work of separation parts the two without letting either relax.", "free_sheet": {"structure": "1T", "lattice_A": [3.633, 3.633], "ionisation_energy_eV": 6.946, "electron_affinity_eV": 4.893}, "values": {"electron_barrier_eV": 0.429, "hole_barrier_eV": 1.624, "work_function_of_slab_underside_eV": 3.889, "vacuum_level_change_on_adding_sheet_eV": 1.197, "rigid_work_of_separation_J_per_m2": 2.725, "spacing_between_outer_planes_A": 1.596}, "cells": [{"contact_thickness": "6 planes", "contact_strains": [0.0113, 0.0009], "area_A2": 80.02, "weight": 0.5, "values": {"electron_barrier_eV": 0.392, "hole_barrier_eV": 1.661, "work_function_of_slab_underside_eV": 3.865, "vacuum_level_change_on_adding_sheet_eV": 1.2, "rigid_work_of_separation_J_per_m2": 2.565, "spacing_between_outer_planes_A": 1.673}, "largest_force_eV_per_A": 0.03, "structure_from_learned_potential": {"cell_A": [[0.0, 6.293, 0.0], [-12.716, -3.146, 0.0], [0.0, 0.0, 26.331]], "symbols": ["Hf", "S", "S", "Hf", "S", "S", "Hf", "S", "S", "Hf", "S", "S", "Hf", "S", "S", "Hf", "S", "S", "Hf", "S", "S", "Mo", "Mo", "Mo", "Mo", "Mo", "Mo", "Mo", "Mo", "Mo", "Mo", "Mo", "Mo", "Mo", "Mo", "Mo", "Mo", "Mo", "Mo", "Mo", "Mo", "Mo", "Mo", "Mo", "Mo", "Mo", "Mo", "Mo", "Mo", "Mo", "Mo", "Mo", "Mo", "Mo", "Mo", "Mo", "Mo", "Mo", "Mo", "Mo", "Mo", "Mo", "Mo", "Mo", "Mo", "Mo", "Mo", "Mo", "Mo"], "positions_A": [[-20.172, 3.507, 17.762], [-20.169, 5.649, 19.23], [-18.355, 4.623, 16.357], [-16.462, 3.587, 17.846], [-16.546, 5.696, 19.209], [-14.63, 4.584, 16.16], [-18.403, 6.718, 17.789], [-18.333, 8.825, 19.195], [-16.472, 7.8, 16.396], [-12.876, 3.625, 17.935], [-12.909, 5.694, 19.331], [-11.088, 4.635, 16.143], [-14.686, 6.65, 17.79], [-14.694, 8.797, 19.262], [-12.835, 7.848, 16.49], [-9.289, 3.618, 17.927], [-9.239, 5.696, 19.308], [-7.539, 4.575, 16.174], [-11.085, 6.64, 17.868], [-11.08, 8.814, 19.309], [-9.342, 7.841, 16.482], [-0.012, 0.15, 14.735], [-3.203, -0.014, 14.615], [-6.425, -0.037, 14.641], [-9.589, 0.008, 14.653], [0.04, 3.169, 14.652], [-3.109, 3.113, 14.649], [-6.319, 3.109, 14.618], [-9.517, 3.263, 14.708], [-1.624, 4.701, 13.174], [-4.829, 4.692, 13.147], [-7.998, -1.587, 13.14], [-11.132, -1.583, 13.141], [-1.545, 1.564, 13.138], [-4.704, 1.548, 13.14], [-7.905, 1.552, 13.168], [-11.12, 1.56, 13.194], [-3.179, 3.146, 11.526], [-6.358, 3.146, 11.526], [-9.537, 3.146, 11.526], [0.0, 6.293, 11.526], [-3.179, 0.0, 11.526], [-6.358, 0.0, 11.526], [-9.537, 0.0, 11.526], [0.0, 3.146, 11.526], [-4.769, 1.573, 10.026], [-7.948, 1.573, 10.026], [-11.127, 1.573, 10.026], [-1.59, 4.72, 10.026], [-4.769, 4.72, 10.026], [-7.948, -1.573, 10.026], [-11.127, -1.573, 10.026], [-1.59, 1.573, 10.026], [-6.358, 0.0, 8.34], [-9.537, 0.0, 8.34], [0.0, 3.146, 8.34], [-3.179, 3.146, 8.34], [-6.358, 3.146, 8.34], [-9.537, 3.146, 8.34], [0.0, 0.0, 8.34], [-3.179, 0.0, 8.34], [-7.948, -1.573, 7.0], [-11.127, -1.573, 7.0], [-1.59, 1.573, 7.0], [-4.769, 1.573, 7.0], [-7.948, 1.573, 7.0], [-11.127, 1.573, 7.0], [-1.59, 4.72, 7.0], [-4.769, 4.72, 7.0]]}, "structure_after_dft": {"cell_A": [[0.0, 6.293, 0.0], [-12.716, -3.146, 0.0], [0.0, 0.0, 26.331]], "symbols": ["Hf", "S", "S", "Hf", "S", "S", "Hf", "S", "S", "Hf", "S", "S", "Hf", "S", "S", "Hf", "S", "S", "Hf", "S", "S", "Mo", "Mo", "Mo", "Mo", "Mo", "Mo", "Mo", "Mo", "Mo", "Mo", "Mo", "Mo", "Mo", "Mo", "Mo", "Mo", "Mo", "Mo", "Mo", "Mo", "Mo", "Mo", "Mo", "Mo", "Mo", "Mo", "Mo", "Mo", "Mo", "Mo", "Mo", "Mo", "Mo", "Mo", "Mo", "Mo", "Mo", "Mo", "Mo", "Mo", "Mo", "Mo", "Mo", "Mo", "Mo", "Mo", "Mo", "Mo"], "positions_A": [[-20.017, 3.566, 17.891], [-20.114, 5.722, 19.274], [-18.3, 4.664, 16.389], [-16.392, 3.614, 17.868], [-16.369, 5.707, 19.268], [-14.648, 4.616, 16.148], [-18.252, 6.722, 17.917], [-18.199, 8.859, 19.31], [-16.45, 7.824, 16.41], [-12.777, 3.702, 17.807], [-12.762, 5.762, 19.185], [-10.974, 4.62, 16.038], [-14.624, 6.663, 17.714], [-14.549, 8.856, 19.173], [-12.813, 7.879, 16.398], [-9.167, 3.65, 17.813], [-9.217, 5.723, 19.209], [-7.217, 4.661, 16.352], [-10.963, 6.665, 17.626], [-10.988, 8.859, 19.124], [-9.092, 7.837, 16.4], [-0.006, 0.11, 14.623], [-3.2, 0.026, 14.614], [-6.41, 0.015, 14.616], [-9.585, -0.049, 14.656], [0.013, 3.064, 14.672], [-3.118, 3.115, 14.648], [-6.32, 3.169, 14.616], [-9.53, 3.174, 14.609], [-1.617, 4.71, 13.165], [-4.834, 4.713, 13.136], [-8.013, -1.581, 13.122], [-11.15, -1.578, 13.098], [-1.548, 1.571, 13.102], [-4.702, 1.567, 13.128], [-7.892, 1.566, 13.14], [-11.117, 1.559, 13.179], [-3.179, 3.146, 11.534], [-6.358, 3.146, 11.534], [-9.537, 3.146, 11.534], [0.0, 6.293, 11.534], [-3.179, 0.0, 11.534], [-6.358, 0.0, 11.534], [-9.537, 0.0, 11.534], [0.0, 3.146, 11.534], [-4.769, 1.573, 10.038], [-7.948, 1.573, 10.038], [-11.127, 1.573, 10.038], [-1.59, 4.72, 10.038], [-4.769, 4.72, 10.038], [-7.948, -1.573, 10.038], [-11.127, -1.573, 10.038], [-1.59, 1.573, 10.038], [-6.358, 0.0, 8.384], [-9.537, 0.0, 8.384], [0.0, 3.146, 8.384], [-3.179, 3.146, 8.384], [-6.358, 3.146, 8.384], [-9.537, 3.146, 8.384], [0.0, 0.0, 8.384], [-3.179, 0.0, 8.384], [-7.948, -1.573, 7.037], [-11.127, -1.573, 7.037], [-1.59, 1.573, 7.037], [-4.769, 1.573, 7.037], [-7.948, 1.573, 7.037], [-11.127, 1.573, 7.037], [-1.59, 4.72, 7.037], [-4.769, 4.72, 7.037]]}}, {"contact_thickness": "7 planes", "contact_strains": [0.0113, 0.0009], "area_A2": 80.02, "weight": 0.5, "values": {"electron_barrier_eV": 0.466, "hole_barrier_eV": 1.587, "work_function_of_slab_underside_eV": 3.913, "vacuum_level_change_on_adding_sheet_eV": 1.193, "rigid_work_of_separation_J_per_m2": 2.885, "spacing_between_outer_planes_A": 1.519}, "largest_force_eV_per_A": 0.022, "structure_from_learned_potential": {"cell_A": [[0.0, 6.293, 0.0], [-12.716, -3.146, 0.0], [0.0, 0.0, 27.969]], "symbols": ["Hf", "S", "S", "Hf", "S", "S", "Hf", "S", "S", "Hf", "S", "S", "Hf", "S", "S", "Hf", "S", "S", "Hf", "S", "S", "Mo", "Mo", "Mo", "Mo", "Mo", "Mo", "Mo", "Mo", "Mo", "Mo", "Mo", "Mo", "Mo", "Mo", "Mo", "Mo", "Mo", "Mo", "Mo", "Mo", "Mo", "Mo", "Mo", "Mo", "Mo", "Mo", "Mo", "Mo", "Mo", "Mo", "Mo", "Mo", "Mo", "Mo", "Mo", "Mo", "Mo", "Mo", "Mo", "Mo", "Mo", "Mo", "Mo", "Mo", "Mo", "Mo", "Mo", "Mo", "Mo", "Mo", "Mo", "Mo", "Mo", "Mo", "Mo", "Mo"], "positions_A": [[-11.3, 6.64, 19.437], [-11.35, 8.822, 20.894], [-9.533, 7.869, 18.082], [-7.767, 6.64, 19.437], [-7.716, 8.823, 20.891], [-6.104, 7.862, 18.012], [-9.536, 9.925, 19.546], [-9.532, 11.99, 20.969], [-7.814, 10.934, 17.713], [-4.053, 6.75, 19.099], [-4.029, 8.828, 20.602], [-2.022, 7.714, 17.649], [-5.968, 9.928, 19.471], [-5.803, 12.049, 20.742], [-4.324, 10.863, 17.652], [-0.382, 6.781, 19.473], [-0.544, 8.902, 20.744], [1.465, 7.789, 17.711], [-2.293, 9.895, 19.1], [-2.319, 11.973, 20.604], [-0.246, 11.01, 18.012], [-0.04, 0.121, 16.27], [-3.221, -0.085, 16.218], [-6.414, -0.012, 16.238], [-9.537, 0.022, 16.254], [0.057, 3.134, 16.24], [-3.133, 3.056, 16.223], [-6.314, 3.261, 16.266], [-9.535, 3.327, 16.346], [-1.624, 4.688, 14.704], [-4.826, 4.701, 14.677], [-7.972, -1.58, 14.702], [-11.102, -1.58, 14.702], [-1.53, 1.555, 14.676], [-4.731, 1.541, 14.704], [-7.931, 1.557, 14.748], [-11.14, 1.557, 14.747], [-3.179, 3.146, 13.13], [-6.358, 3.146, 13.13], [-9.537, 3.146, 13.13], [0.0, 6.293, 13.13], [-3.179, 0.0, 13.13], [-6.358, 0.0, 13.13], [-9.537, 0.0, 13.13], [0.0, 3.146, 13.13], [-4.769, 1.573, 11.557], [-7.948, 1.573, 11.557], [-11.127, 1.573, 11.557], [-1.59, 4.72, 11.557], [-4.769, 4.72, 11.557], [-7.948, -1.573, 11.557], [-11.127, -1.573, 11.557], [-1.59, 1.573, 11.557], [-6.358, 0.0, 10.007], [-9.537, 0.0, 10.007], [0.0, 3.146, 10.007], [-3.179, 3.146, 10.007], [-6.358, 3.146, 10.007], [-9.537, 3.146, 10.007], [0.0, 0.0, 10.007], [-3.179, 0.0, 10.007], [-7.948, -1.573, 8.348], [-11.127, -1.573, 8.348], [-1.59, 1.573, 8.348], [-4.769, 1.573, 8.348], [-7.948, 1.573, 8.348], [-11.127, 1.573, 8.348], [-1.59, 4.72, 8.348], [-4.769, 4.72, 8.348], [-9.537, 3.146, 7.0], [0.0, 6.293, 7.0], [-3.179, 0.0, 7.0], [-6.358, 0.0, 7.0], [-9.537, 0.0, 7.0], [0.0, 3.146, 7.0], [-3.179, 3.146, 7.0], [-6.358, 3.146, 7.0]]}, "structure_after_dft": {"cell_A": [[0.0, 6.293, 0.0], [-12.716, -3.146, 0.0], [0.0, 0.0, 27.969]], "symbols": ["Hf", "S", "S", "Hf", "S", "S", "Hf", "S", "S", "Hf", "S", "S", "Hf", "S", "S", "Hf", "S", "S", "Hf", "S", "S", "Mo", "Mo", "Mo", "Mo", "Mo", "Mo", "Mo", "Mo", "Mo", "Mo", "Mo", "Mo", "Mo", "Mo", "Mo", "Mo", "Mo", "Mo", "Mo", "Mo", "Mo", "Mo", "Mo", "Mo", "Mo", "Mo", "Mo", "Mo", "Mo", "Mo", "Mo", "Mo", "Mo", "Mo", "Mo", "Mo", "Mo", "Mo", "Mo", "Mo", "Mo", "Mo", "Mo", "Mo", "Mo", "Mo", "Mo", "Mo", "Mo", "Mo", "Mo", "Mo", "Mo", "Mo", "Mo", "Mo"], "positions_A": [[-11.325, 6.622, 19.322], [-11.415, 8.852, 20.813], [-9.536, 7.89, 18.034], [-7.75, 6.622, 19.323], [-7.661, 8.852, 20.814], [-6.129, 7.893, 17.945], [-9.537, 9.876, 19.599], [-9.538, 12.024, 20.888], [-7.868, 10.919, 17.716], [-4.058, 6.825, 18.998], [-3.981, 8.847, 20.558], [-1.96, 7.778, 17.582], [-5.858, 9.958, 19.414], [-5.799, 12.083, 20.673], [-4.403, 10.924, 17.579], [-0.502, 6.813, 19.412], [-0.56, 8.937, 20.672], [1.509, 7.772, 17.716], [-2.301, 9.972, 18.997], [-2.377, 11.993, 20.557], [-0.229, 11.04, 17.944], [-0.048, 0.179, 16.258], [-3.169, -0.095, 16.235], [-6.362, -0.104, 16.281], [-9.535, -0.095, 16.322], [0.006, 3.042, 16.281], [-3.189, 3.053, 16.234], [-6.308, 3.328, 16.261], [-9.537, 3.332, 16.28], [-1.616, 4.694, 14.687], [-4.807, 4.713, 14.636], [-7.966, -1.57, 14.645], [-11.106, -1.57, 14.644], [-1.55, 1.565, 14.636], [-4.742, 1.548, 14.686], [-7.934, 1.56, 14.723], [-11.14, 1.56, 14.723], [-3.179, 3.146, 13.143], [-6.358, 3.146, 13.143], [-9.537, 3.146, 13.143], [0.0, 6.293, 13.143], [-3.179, 0.0, 13.143], [-6.358, 0.0, 13.143], [-9.537, 0.0, 13.143], [0.0, 3.146, 13.143], [-4.769, 1.573, 11.58], [-7.948, 1.573, 11.58], [-11.127, 1.573, 11.58], [-1.59, 4.72, 11.58], [-4.769, 4.72, 11.58], [-7.948, -1.573, 11.58], [-11.127, -1.573, 11.58], [-1.59, 1.573, 11.58], [-6.358, 0.0, 10.033], [-9.537, 0.0, 10.033], [0.0, 3.146, 10.033], [-3.179, 3.146, 10.033], [-6.358, 3.146, 10.033], [-9.537, 3.146, 10.033], [0.0, 0.0, 10.033], [-3.179, 0.0, 10.033], [-7.948, -1.573, 8.411], [-11.127, -1.573, 8.411], [-1.59, 1.573, 8.411], [-4.769, 1.573, 8.411], [-7.948, 1.573, 8.411], [-11.127, 1.573, 8.411], [-1.59, 4.72, 8.411], [-4.769, 4.72, 8.411], [-9.537, 3.146, 7.055], [0.0, 6.293, 7.055], [-3.179, 0.0, 7.055], [-6.358, 0.0, 7.055], [-9.537, 0.0, 7.055], [0.0, 3.146, 7.055], [-3.179, 3.146, 7.055], [-6.358, 3.146, 7.055]]}}], "notes_on_the_results": {"notes": ["a bond in the sheet has changed by over 10%, so the barriers only say where the free sheet's edges would lie"]}, "run_times": ["starting structure from the learned potential PET-MAD, 2 runs (69 to 77 atoms): 47 to 76 s each on 16 vCPUs (AMD EPYC, Intel Xeon).", "r²SCAN+rVV10 relaxation in our DFT code, 2 runs (69 to 77 atoms): 798 to 935 s each on 16 vCPUs (AMD EPYC, Intel Xeon).", "r²SCAN+rVV10 single point in our DFT code, 2 runs (69 to 77 atoms): 71 to 84 s each on 60 vCPUs (AMD EPYC).", "r²SCAN+rVV10 single points on the whole and its two parts in our DFT code, 2 runs (69 to 77 atoms): 118 to 297 s each on 16 vCPUs (AMD EPYC, Intel Xeon)."]}